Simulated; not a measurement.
{"material": "Ni₃Si on AlN(000-1)", "family": "contacts to nitride semiconductors", "design": {"semiconductor": "AlN", "face": "(000-1)", "contact": "Ni3Si"}, "name": "Ni₃Si on AlN(000-1)", "semiconductor": "AlN", "semiconductor_face": "(000-1)", "contact": "Ni3Si", "contact_structure": "Cu₃Au type", "contact_space_group": "Pm-3m", "spin": "none, so any magnetic order is left out", "terminating_element": null, "segregated_element": null, "method": "Periodic cells of alternating semiconductor and contact, each with two interfaces and its own orientation of the contact, which takes the strain. The learned potential PET-MAD chose each cell's endings and arrangement. Our DFT code then relaxed all but the semiconductor's middle in r²SCAN (PAW, 480 eV). A barrier joins r²SCAN's Fermi level to the bulk's HSE06 band edges through the electrostatic potential in that middle, with spin–orbit coupling in the valence edge. It is the named face's, and the interface energy is the mean of that face's and the opposite one's. The interface energy is against the bulk semiconductor and the strained contact, whose strain energy is the learned potential's, at the chemical potentials given, which are in the middle of any range that is left free, and against the pure element for any added atoms. That with no reservoir has each cell at the potentials that favour it least, of those that the two crystals allow. A relaxation has settled once its forces are under 0.12 eV/Å and the next step promises under 0.03 eV, or once they are under 0.35 eV/Å and two steps have gained under 0.03 eV.", "check_against_measurements": {"summary": "This method failed its comparison with measurements on such contacts. Against published electron barriers of 13 contacts on GaN and AlN, it was 1.16 eV off (root mean square), though studies of n-type and p-type layers differ by more than that among themselves. Within one study, the difference between two contacts was 1.00 eV off, which is worse than the 0.42 eV of predicting none. AlGaN₂, BN, most compounds and interface energies are unchecked. That comparison came before the search was made to favour stoichiometric faces, and a rerun of most of its cases was still worse than predicting none. The calculated gaps of GaN and AlN are 3.15 and 5.61 eV, against a measured 3.43 (Liu et al., MRS Proceedings) and 6.02 (Physical Review B 82, 075208, 2010). So these values are this method's, and aren't known to be a real contact's.", "properties": {}}, "notes": ["with one cell, the barrier is that of the arrangement found, and another search could give a different one", "on this polar face the barrier is rough, as the potential's slope in the semiconductor's middle is followed in a straight line to the face", "every interface is clean and at 0 K; the search lets the outer 3 to 4 Å of each crystal mix, which for a reactive metal can take up most or all of the contact, as that may be only 11 Å thick", "the search is short and can miss the lowest arrangement, and the barriers have no image lowering or band bending", "the k-mesh is shifted to leave out the zone's centre, so states at a band's very edge aren't sampled; a negative barrier means that the Fermi level lies in the band, and its size is rough", "VASP supplied the band edges' small steps from the k-mesh to the true extrema, and the spin–orbit shift", "in choosing the cells, any more or less N than a stoichiometric face has was priced at whichever end of the semiconductor's range of chemical potentials favours it least", "the search could add or remove outer atoms, so the element that meets the contact needn't be the one that usually ends this face"], "electron_barrier_eV": 2.1, "hole_barrier_eV": 3.51, "hse06_band_gap_eV": 5.61, "interface_energy_J_per_m2": 2.12, "interface_energy_with_no_reservoir_J_per_m2": 2.48, "values_are": "means over the cells", "cells_without_a_result": 0, "barrier_standard_error_eV": 0.27, "barrier_standard_error_is": "from the 0.27 eV by which such a contact's cells usually scatter", "chemical_potentials_against_the_elements_eV": {"Al": -1.63, "N": -1.63, "Ni": -0.29, "Si": -0.87}, "cells": [{"contact_face": "(111)", "contact_strains_percent": [-3.2, -3.2], "area_angstrom2": 58.5, "formula": "Al63N63Ni57Si22", "electron_barrier_eV": 2.1, "hole_barrier_eV": 3.51, "interface_energy_J_per_m2": 2.12, "rough_electron_barrier_at_the_opposite_face_eV": 3.09, "k_mesh": [4, 4, 1], "largest_force_eV_per_angstrom": 0.013, "relaxation_settled": true, "thickest_mixed_layer_angstrom": 0.0, "contact_atoms": 79, "contact_atoms_over_3.6_angstrom_from_the_semiconductors": 59, "structure_from_the_learned_potential": {"lattice_angstrom": [[6.212, 5.38, 0.0], [-7.765, 2.69, 0.0], [-0.96, 2.735, 36.897]], "species": ["Si", "Ni", "Ni", "Ni", "Si", "Si", "Ni", "Ni", "Ni", "Ni", "Ni", "Ni", "Si", "Si", "Ni", "Si", "Ni", "Ni", "Ni", "Ni", "Ni", "Ni", "Ni", "Ni", "Al", "Al", "Al", "Al", "Al", "Al", "Al", "N", "N", "N", "N", "N", "N", "N", "Al", "Al", "Al", "Al", "Al", "Al", "Al", "N", "N", "N", "N", "N", "N", "N", "Al", "Al", "Al", "Al", "Al", "Al", "Al", "N", "N", "N", "N", "N", "N", "N", "Al", "Al", "Al", "Al", "Al", "Al", "Al", "N", "N", "N", "N", "N", "N", "N", "Al", "Al", "Al", "Al", "Al", "Al", "Al", "N", "N", "N", "N", "N", "N", "N", "Al", "Al", "Al", "Al", "Al", "Al", "Al", "N", "N", "N", "N", "N", "N", "N", "Al", "Al", "Al", "Al", "Al", "Al", "Al", "N", "N", "N", "N", "N", "N", "N", "Al", "Al", "Al", "Al", "Al", "Al", "Al", "N", "N", "N", "N", "N", "N", "N", "Al", "Al", "Al", "Al", "Al", "Al", "Al", "N", "N", "N", "N", "N", "N", "N", "Si", "Ni", "Si", "Si", "Si", "Ni", "Ni", "Ni", "Ni", "Ni", "Ni", "Ni", "Ni", "Ni", "Ni", "Ni", "Si", "Si", "Si", "Si", "Si", "Si", "Ni", "Ni", "Ni", "Ni", "Ni", "Ni", "Ni", "Ni", "Ni", "Si", "Si", "Si", "Ni", "Ni", "Ni", "Ni", "Ni", "Ni", "Ni", "Ni", "Ni", "Si", "Si", "Si", "Ni", "Ni", "Ni", "Ni", "Ni", "Ni", "Ni", "Ni", "Ni"], "cartesian_positions_angstrom": [[-6.638, 2.542, -14.716], [-0.442, 1.644, -14.787], [4.988, 4.783, -14.786], [-2.767, 1.2, -14.776], [2.661, 4.328, -14.681], [-1.998, 3.45, -14.673], [-1.212, 5.684, -14.74], [1.114, 6.123, -14.73], [0.33, 3.891, -14.725], [1.893, 2.086, -14.7], [-4.311, 3.001, -14.696], [-3.556, 5.231, -14.68], [0.577, 2.53, -12.771], [-2.513, 6.147, -12.764], [-0.185, 0.293, -12.755], [-4.046, 1.638, -12.754], [-1.724, 2.099, -12.72], [3.696, 5.241, -12.715], [-0.187, 6.582, -12.63], [-0.964, 4.342, -12.613], [1.369, 4.79, -12.598], [-5.616, 3.418, -12.57], [2.902, 2.992, -12.524], [-3.284, 3.893, -12.49], [0.004, 5.374, -10.342], [-1.557, 2.716, -10.326], [-1.535, 8.06, -10.324], [3.094, 5.359, -10.309], [-4.68, 2.708, -10.248], [-3.124, 5.35, -10.224], [1.589, 2.705, -10.225], [-1.552, 0.899, -9.722], [-1.562, 6.266, -9.688], [1.555, 6.283, -9.685], [0.008, 3.582, -9.68], [-6.222, 3.598, -9.65], [-3.113, 3.57, -9.644], [3.124, 3.589, -9.622], [-1.553, 0.898, -7.788], [-1.551, 6.275, -7.764], [1.552, 6.275, -7.762], [-0.002, 3.588, -7.759], [-6.219, 3.587, -7.734], [-3.105, 3.579, -7.728], [3.11, 3.591, -7.716], [6.203, 5.377, -7.184], [0.0, 5.38, -7.182], [-1.549, 2.683, -7.18], [3.109, 5.389, -7.178], [-4.664, 2.686, -7.171], [1.55, 2.693, -7.168], [-3.1, 5.376, -7.168], [-4.661, 2.686, -5.264], [-3.101, 5.378, -5.261], [-1.55, 2.685, -5.27], [0.001, 5.38, -5.272], [-0.004, -0.001, -5.273], [1.55, 2.691, -5.262], [3.109, 5.385, -5.269], [-6.215, 3.585, -4.687], [3.107, 3.588, -4.688], [-3.105, 3.583, -4.687], [-1.551, 6.277, -4.684], [-1.552, 0.896, -4.682], [-0.002, 3.588, -4.684], [1.552, 6.274, -4.684], [-6.212, 3.586, -2.781], [3.106, 3.586, -2.781], [-3.106, 3.586, -2.781], [-1.553, 6.276, -2.781], [-1.553, 0.897, -2.781], [0.0, 3.586, -2.781], [1.553, 6.276, -2.781], [-4.659, 2.69, -2.193], [-3.106, 5.38, -2.193], [-1.553, 2.69, -2.193], [0.0, 5.38, -2.193], [0.0, 0.0, -2.193], [1.553, 2.69, -2.193], [3.106, 5.38, -2.193], [-4.659, 2.69, -0.294], [-3.106, 5.38, -0.294], [-1.553, 2.69, -0.294], [0.0, 5.38, -0.294], [0.0, 0.0, -0.294], [1.553, 2.69, -0.294], [3.106, 5.38, -0.294], [-6.212, 3.586, 0.294], [3.106, 3.586, 0.294], [-3.106, 3.586, 0.294], [-1.553, 6.276, 0.294], [-1.553, 0.897, 0.294], [0.0, 3.586, 0.294], [1.553, 6.276, 0.294], [-6.212, 3.586, 2.193], [3.106, 3.586, 2.193], [-3.106, 3.586, 2.193], [-1.553, 6.276, 2.193], [-1.553, 0.897, 2.193], [0.0, 3.586, 2.193], [1.553, 6.276, 2.193], [-4.659, 2.69, 2.781], [-3.106, 5.38, 2.781], [-1.553, 2.69, 2.781], [0.0, 5.38, 2.781], [0.0, 0.0, 2.781], [1.553, 2.69, 2.781], [3.106, 5.38, 2.781], [-4.658, 2.686, 4.674], [-3.102, 5.377, 4.68], [-1.55, 2.688, 4.668], [0.0, 5.384, 4.667], [0.002, 0.001, 4.662], [1.55, 2.691, 4.674], [3.107, 5.382, 4.68], [-6.218, 3.581, 5.279], [3.104, 3.584, 5.268], [-3.101, 3.575, 5.283], [-1.545, 6.287, 5.285], [-1.539, 0.898, 5.288], [-0.007, 3.594, 5.28], [1.544, 6.274, 5.288], [3.107, 3.591, 7.151], [-6.216, 3.575, 7.16], [-0.016, 3.594, 7.16], [-3.097, 3.572, 7.171], [-1.546, 6.286, 7.169], [1.537, 6.277, 7.178], [-1.536, 0.9, 7.174], [-3.089, 5.38, 7.714], [3.115, 5.398, 7.728], [1.53, 2.679, 7.736], [-4.669, 2.694, 7.778], [-1.531, 2.679, 7.821], [-0.028, 5.372, 7.834], [-7.755, 2.692, 7.872], [-3.134, 5.353, 9.572], [1.577, 2.701, 9.585], [3.06, 5.376, 9.598], [-4.602, 2.653, 9.666], [-1.539, 2.711, 9.717], [-0.012, 5.401, 9.742], [0.018, 0.016, 9.769], [3.11, 3.593, 10.03], [-3.075, 3.598, 10.173], [1.545, 6.263, 10.202], [-1.579, 0.905, 10.337], [0.044, 3.563, 10.362], [-6.153, 3.609, 10.351], [-1.623, 6.291, 10.39], [-5.518, 4.022, 11.967], [3.058, 3.541, 11.983], [-2.358, 6.085, 12.027], [0.646, 3.701, 12.055], [-2.082, 0.803, 12.04], [1.82, 5.806, 12.074], [-3.256, 3.971, 12.072], [4.638, 4.833, 13.693], [-0.861, 1.733, 13.743], [1.445, 2.222, 13.79], [-4.807, 3.047, 13.848], [-3.177, 1.315, 13.978], [-1.598, 5.732, 14.016], [-0.128, 3.968, 14.067], [-3.947, 5.267, 14.054], [0.684, 6.208, 14.11], [2.255, 4.454, 14.07], [-7.064, 2.602, 14.05], [-2.397, 3.486, 14.154], [-4.496, 1.693, 16.032], [-2.957, 6.171, 16.024], [0.156, 2.578, 16.002], [3.278, 5.267, 16.006], [-1.409, 4.389, 16.102], [-6.065, 3.49, 15.985], [2.461, 3.033, 16.016], [-2.151, 2.128, 16.053], [-0.631, 6.624, 16.095], [0.924, 4.828, 16.106], [-3.747, 3.909, 16.059], [-0.632, 0.335, 15.946], [-5.027, 4.384, 18.092], [-1.917, 0.792, 18.095], [-0.362, 5.285, 18.123], [-3.47, 2.585, 18.087], [-1.933, 7.085, 18.077], [1.194, 3.475, 18.09], [1.97, 5.729, 18.089], [-2.703, 4.834, 18.098], [0.409, 1.245, 18.035], [-5.8, 2.149, 18.084], [3.515, 3.936, 18.066], [-1.14, 3.034, 18.091], [2.222, 4.379, 20.123], [-2.436, 3.484, 20.098], [-7.096, 2.588, 20.106], [-4.0, 5.287, 20.123], [-0.878, 1.682, 20.103], [0.672, 6.176, 20.144], [-4.768, 3.034, 20.12], [4.541, 4.826, 20.14], [-0.099, 3.933, 20.121], [1.442, 2.135, 20.133], [-3.219, 1.232, 20.128], [-1.664, 5.737, 20.12]]}, "structure_relaxed_in_r2scan": {"lattice_angstrom": [[6.212, 5.38, 0.0], [-7.765, 2.69, 0.0], [-0.931, 2.702, 36.889]], "species": ["Si", "Ni", "Ni", "Ni", "Si", "Si", "Ni", "Ni", "Ni", "Ni", "Ni", "Ni", "Si", "Si", "Ni", "Si", "Ni", "Ni", "Ni", "Ni", "Ni", "Ni", "Ni", "Ni", "Al", "Al", "Al", "Al", "Al", "Al", "Al", "N", "N", "N", "N", "N", "N", "N", "Al", "Al", "Al", "Al", "Al", "Al", "Al", "N", "N", "N", "N", "N", "N", "N", "Al", "Al", "Al", "Al", "Al", "Al", "Al", "N", "N", "N", "N", "N", "N", "N", "Al", "Al", "Al", "Al", "Al", "Al", "Al", "N", "N", "N", "N", "N", "N", "N", "Al", "Al", "Al", "Al", "Al", "Al", "Al", "N", "N", "N", "N", "N", "N", "N", "Al", "Al", "Al", "Al", "Al", "Al", "Al", "N", "N", "N", "N", "N", "N", "N", "Al", "Al", "Al", "Al", "Al", "Al", "Al", "N", "N", "N", "N", "N", "N", "N", "Al", "Al", "Al", "Al", "Al", "Al", "Al", "N", "N", "N", "N", "N", "N", "N", "Al", "Al", "Al", "Al", "Al", "Al", "Al", "N", "N", "N", "N", "N", "N", "N", "Si", "Ni", "Si", "Si", "Si", "Ni", "Ni", "Ni", "Ni", "Ni", "Ni", "Ni", "Ni", "Ni", "Ni", "Ni", "Si", "Si", "Si", "Si", "Si", "Si", "Ni", "Ni", "Ni", "Ni", "Ni", "Ni", "Ni", "Ni", "Ni", "Si", "Si", "Si", "Ni", "Ni", "Ni", "Ni", "Ni", "Ni", "Ni", "Ni", "Ni", "Si", "Si", "Si", "Ni", "Ni", "Ni", "Ni", "Ni", "Ni", "Ni", "Ni", "Ni"], "cartesian_positions_angstrom": [[-6.663, 2.565, -14.716], [-0.466, 1.66, -14.781], [4.963, 4.812, -14.789], [-2.782, 1.228, -14.784], [2.635, 4.35, -14.691], [-2.023, 3.473, -14.682], [-1.231, 5.704, -14.729], [1.087, 6.146, -14.71], [0.311, 3.92, -14.708], [1.878, 2.107, -14.698], [-4.339, 3.031, -14.695], [-3.584, 5.251, -14.685], [0.567, 2.552, -12.809], [-2.536, 6.161, -12.805], [-0.2, 0.308, -12.753], [-4.07, 1.666, -12.8], [-1.742, 2.124, -12.73], [3.668, 5.26, -12.732], [-0.219, 6.608, -12.593], [-0.986, 4.345, -12.586], [1.366, 4.812, -12.573], [-5.643, 3.437, -12.546], [2.892, 3.016, -12.517], [-3.296, 3.904, -12.498], [0.002, 5.377, -10.35], [-1.568, 2.724, -10.341], [-1.512, 8.06, -10.342], [3.094, 5.341, -10.33], [-4.679, 2.713, -10.254], [-3.124, 5.345, -10.233], [1.593, 2.703, -10.237], [-1.548, 0.895, -9.736], [-1.561, 6.266, -9.684], [1.558, 6.282, -9.688], [0.009, 3.583, -9.682], [-6.217, 3.604, -9.633], [-3.116, 3.57, -9.627], [3.126, 3.584, -9.611], [-1.55, 0.895, -7.812], [-1.549, 6.274, -7.778], [1.556, 6.272, -7.78], [-0.001, 3.587, -7.776], [-6.215, 3.588, -7.744], [-3.105, 3.577, -7.738], [3.114, 3.587, -7.728], [6.204, 5.377, -7.178], [0.003, 5.379, -7.179], [-1.546, 2.68, -7.177], [3.113, 5.388, -7.175], [-4.663, 2.682, -7.163], [1.55, 2.694, -7.16], [-3.096, 5.375, -7.159], [-4.66, 2.685, -5.268], [-3.1, 5.378, -5.266], [-1.548, 2.683, -5.277], [0.002, 5.379, -5.278], [-0.004, -0.002, -5.278], [1.551, 2.691, -5.267], [3.11, 5.385, -5.276], [-6.214, 3.585, -4.679], [3.108, 3.588, -4.68], [-3.104, 3.582, -4.679], [-1.549, 6.277, -4.677], [-1.551, 0.896, -4.675], [-0.002, 3.587, -4.677], [1.554, 6.273, -4.677], [-6.212, 3.586, -2.781], [3.106, 3.586, -2.781], [-3.106, 3.586, -2.781], [-1.553, 6.276, -2.781], [-1.553, 0.897, -2.781], [0.0, 3.586, -2.781], [1.553, 6.276, -2.781], [-4.659, 2.69, -2.193], [-3.106, 5.38, -2.193], [-1.553, 2.69, -2.193], [0.0, 5.38, -2.193], [0.0, 0.0, -2.193], [1.553, 2.69, -2.193], [3.106, 5.38, -2.193], [-4.659, 2.69, -0.294], [-3.106, 5.38, -0.294], [-1.553, 2.69, -0.294], [0.0, 5.38, -0.294], [0.0, 0.0, -0.294], [1.553, 2.69, -0.294], [3.106, 5.38, -0.294], [-6.212, 3.586, 0.294], [3.106, 3.586, 0.294], [-3.106, 3.586, 0.294], [-1.553, 6.276, 0.294], [-1.553, 0.897, 0.294], [0.0, 3.586, 0.294], [1.553, 6.276, 0.294], [-6.212, 3.586, 2.193], [3.106, 3.586, 2.193], [-3.106, 3.586, 2.193], [-1.553, 6.276, 2.193], [-1.553, 0.897, 2.193], [0.0, 3.586, 2.193], [1.553, 6.276, 2.193], [-4.659, 2.69, 2.781], [-3.106, 5.38, 2.781], [-1.553, 2.69, 2.781], [0.0, 5.38, 2.781], [0.0, 0.0, 2.781], [1.553, 2.69, 2.781], [3.106, 5.38, 2.781], [-4.66, 2.687, 4.682], [-3.104, 5.378, 4.686], [-1.551, 2.689, 4.673], [-0.001, 5.386, 4.673], [0.001, 0.002, 4.666], [1.55, 2.692, 4.679], [3.105, 5.382, 4.689], [-6.218, 3.584, 5.271], [3.103, 3.585, 5.264], [-3.101, 3.577, 5.273], [-1.547, 6.289, 5.276], [-1.539, 0.899, 5.278], [-0.006, 3.596, 5.269], [1.544, 6.275, 5.282], [3.107, 3.592, 7.161], [-6.218, 3.58, 7.162], [-0.017, 3.598, 7.16], [-3.094, 3.574, 7.174], [-1.547, 6.289, 7.17], [1.534, 6.278, 7.188], [-1.534, 0.901, 7.176], [-3.089, 5.382, 7.699], [3.116, 5.399, 7.705], [1.528, 2.684, 7.72], [-4.668, 2.701, 7.753], [-1.53, 2.682, 7.799], [-0.032, 5.374, 7.814], [-7.754, 2.693, 7.855], [-3.135, 5.359, 9.572], [1.575, 2.709, 9.588], [3.059, 5.378, 9.59], [-4.602, 2.659, 9.655], [-1.537, 2.715, 9.713], [-0.021, 5.405, 9.747], [0.012, 0.02, 9.775], [3.11, 3.597, 9.996], [-3.075, 3.6, 10.141], [1.541, 6.269, 10.14], [-1.588, 0.91, 10.306], [0.048, 3.572, 10.338], [-6.15, 3.615, 10.327], [-1.635, 6.293, 10.378], [-5.499, 4.02, 11.95], [3.03, 3.536, 11.962], [-2.365, 6.056, 12.03], [0.639, 3.756, 12.051], [-2.12, 0.812, 12.008], [1.799, 5.852, 12.048], [-3.236, 3.953, 12.056], [4.648, 4.829, 13.648], [-0.846, 1.719, 13.678], [1.467, 2.238, 13.757], [-4.813, 3.047, 13.816], [-3.158, 1.311, 13.948], [-1.581, 5.728, 14.0], [-0.135, 3.954, 14.06], [-3.934, 5.259, 14.037], [0.693, 6.189, 14.1], [2.258, 4.462, 14.06], [-7.063, 2.604, 14.076], [-2.397, 3.466, 14.165], [-4.5, 1.677, 16.012], [-2.955, 6.162, 16.022], [0.149, 2.571, 15.977], [3.274, 5.257, 15.967], [-1.419, 4.386, 16.082], [-6.064, 3.486, 15.962], [2.459, 3.019, 15.995], [-2.15, 2.108, 16.05], [-0.63, 6.606, 16.096], [0.917, 4.807, 16.112], [-3.756, 3.895, 16.041], [-0.639, 0.315, 15.927], [-5.022, 4.377, 18.11], [-1.915, 0.789, 18.118], [-0.358, 5.276, 18.143], [-3.465, 2.58, 18.073], [-1.928, 7.078, 18.076], [1.203, 3.459, 18.092], [1.978, 5.726, 18.065], [-2.701, 4.83, 18.079], [0.409, 1.239, 18.001], [-5.79, 2.148, 18.068], [3.523, 3.934, 18.033], [-1.128, 3.033, 18.07], [2.222, 4.373, 20.088], [-2.432, 3.476, 20.074], [-7.091, 2.578, 20.085], [-4.001, 5.284, 20.109], [-0.869, 1.671, 20.096], [0.674, 6.165, 20.141], [-4.767, 3.018, 20.122], [4.544, 4.814, 20.138], [-0.093, 3.917, 20.125], [1.443, 2.117, 20.136], [-3.219, 1.223, 20.121], [-1.665, 5.73, 20.127]]}}], "notes_on_the_results": {"notes": ["the search could add or remove atoms at the chemical potentials given, as if from a reservoir, and the interface energy includes what that gained; had the two crystals been their only source, with pure elements left over, the same cells would give 2.48 J/m², or less if those elements reacted in turn"]}, "run_times": ["structure search with the learned potential PET-MAD, 3 runs (205 to 268 atoms): 813 to 1,395 s each on 16 vCPUs (AMD EPYC, Intel Xeon).", "r²SCAN relaxation in our DFT code (205 atoms): 222 s on 16 vCPUs (AMD EPYC).", "r²SCAN single point in our DFT code (205 atoms): 1,561 s on 16 vCPUs (AMD EPYC)."]}